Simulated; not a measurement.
{"formula": "RbAg2YCl6", "space_group": "R3", "property": "orbital make-up of the electronic states", "method": {"name": "r²SCAN+rVV10, with Löwdin's projections of the states", "program": "our DFT code", "known_error": "In our tests on 61 crystals, our DFT code and VASP agreed within 0.05 eV on a centre and 1 point on a share nine times in ten, but another choice of orbitals often changes a share by 10 to 60% of itself, and typically moves a centre by 0.1 eV, or by 0.3 for an early metal's d and 0.7 for a metal's p."}, "notes": ["Our DFT code projects the states on free atoms' orbitals, made orthogonal by Löwdin's method, and our own script averages over energy, so counts and shares are approximate.", "A shell's centre is the mean energy of the middle 80% of its filled states, over all its element's atoms, and its marks are the means around their 10% and 90% points. Its count includes its share of the bonds, so a formally empty shell has one too.", "Energies are from the valence-band top, and states are counted down to −12 eV, or −17 for Rb 4p, Y 4d and Cl 3p. A shell may have gaps between its marks, so its centre is a mean and needn't be a level. Weight in a distant band can pull a mark far out, and the centre too.", "The shares of the highest filled and the lowest empty state are means over any states that are degenerate with them. Those within 0.3 eV can differ, since a flatter band nearby can outweigh that state.", "The d shell of Y is wide enough to take in part of the neighbours' states, so its weight in the filled states can be too high.", "These states are calculated without spin–orbit coupling, which would split Rb 4p.", "The remaining notes are on the crystal's structure and ground state.", "r²SCAN+rVV10 puts Cu's and Ag's filled d levels too high, so such a compound's gap is typically 1 to 2 eV too narrow, and can close."], "caution": "Some of these results are doubtful; see the notes after them.", "values": {"filled_shells": {"Rb 4p": {"electrons_per_atom": 6.0, "centre_eV": -9.84, "lower_mark_eV": -9.9, "upper_mark_eV": -9.8}, "Ag 4d": {"electrons_per_atom": 9.9, "centre_eV": -1.95, "lower_mark_eV": -3.7, "upper_mark_eV": -0.7}, "Y 4d": {"electrons_per_atom": 1.6, "centre_eV": null, "lower_mark_eV": null, "upper_mark_eV": -1.9}, "Cl 3p": {"electrons_per_atom": 5.6, "centre_eV": -2.89, "lower_mark_eV": -4.1, "upper_mark_eV": -1.2}}, "shares_within_0.3_eV_of_the_valence_band_top_percent": {"Ag 4d": 51, "Cl 3p": 47, "Y 4d": 1, "the rest": 1}, "shares_within_0.3_eV_of_the_conduction_band_bottom_percent": {"Cl 3p": 5, "Y 4d": 1, "the rest": 94}, "shares_of_the_highest_filled_state_percent": {"Cl 3p": 50, "Ag 4d": 49, "Y 4d": 1, "the rest": 1}, "shares_of_the_lowest_empty_state_percent": {"Cl 3p": 2, "the rest": 97}}, "structure": {"cell": {"a": 7.002, "c": 19.203}, "sites": [["Rb", "3a", 0, 0, 0], ["Ag", "3a", 0, 0, 0.1974], ["Ag", "3a", 0, 0, 0.7209], ["Y", "3a", 0, 0, 0.529], ["Cl", "9b", 0.0051, 0.3279, 0.4577], ["Cl", "9b", 0.1013, 0.7574, 0.2846]], "relaxed_in": "r²SCAN+rVV10", "starting_structure": "a calculated one from the Alexandria database"}, "ground_state": {"method": "r²SCAN+rVV10", "program": "our DFT code", "energy_above_hull_meV_per_atom": 51, "magnetic_order": "none"}, "notes_on_the_results": {"notes": ["Part of Y 4d lies far down, among the s bands, which pull its lower mark down to −15.0 eV, and can pull its centre too, which comes out at −4.89 eV, so neither is given as a value.", "The highest energy at which Rb 4p holds most of the states is −9.76 eV, and the next band begins 5.05 eV above that.", "The rest of the states lies in shells that aren't named, such as most elements' outer s, or in no orbital, as between the atoms. At the conduction-band bottom it is so large that the named shells are a poor description. Most metals' empty p shells aren't projected on, so their neighbours' counts and shares take in part of that weight."]}, "run_times": {"this_property": ["Our DFT code, r²SCAN+rVV10 single point with density of states (10 atoms, 5×5×5 k-mesh, 10×10×10 k-mesh for the density of states): 23 s on 16 vCPUs (AMD EPYC)."]}}